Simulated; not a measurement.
{"formula": "YSbSe3", "space_group": "P2_1/m", "property": "electric field gradients and quadrupole couplings", "method": {"name": "r²SCAN+rVV10", "program": "dft", "known_error": "In our tests on 74 crystals, 83 quadrupole couplings of various elements lay typically 10% from the measured ones, and within 25% four times in five, though small ones can be far off."}, "notes": ["The gradients are for atoms at rest. Vzz is the tensor's principal value of largest size. A coupling is the size of eQVzz/h, for the isotope's tabulated quadrupole moment Q (Stone, IAEA, INDC(NDS)-0833, 2021). A site's number counts its element's sites in the structure's order.", "Spin–orbit coupling is left out, which can move the gradients at and beside Sb. In our tests it moved some heavy elements' by next to nothing, and Bi's in Bi₂Se₃ by over half.", "The remaining notes are on the crystal's structure and ground state.", "Without spin–orbit coupling, a narrow gap in r²SCAN+rVV10 of a compound of Sb, Te, Hg or Tl can be too wide as well as too narrow."], "structure": {"cell": {"a": 7.237, "b": 4.044, "c": 9.69, "beta": 90.37}, "sites": [["Y", "2e", 0.0745, 0.25, 0.1839], ["Sb", "2e", 0.4128, 0.25, 0.7979], ["Se", "2e", 0.1, 0.25, 0.6569], ["Se", "2e", 0.4211, 0.25, 0.3424], ["Se", "2e", 0.7718, 0.25, 0.9921]], "relaxed_in": "r²SCAN+rVV10", "starting_structure": "a calculated one from the Alexandria database"}, "values": {"sites": {"Y": {"Vzz_1e21_V_per_m2": 2.34, "asymmetry": 0.22}, "Sb": {"Vzz_1e21_V_per_m2": -9.81, "asymmetry": 0.0, "Vzz_axis": "at 37° to its shortest bond (to Se)", "isotope": "121Sb", "quadrupole_coupling_size_MHz": 129, "highest_NQR_line_MHz": 38.7}, "Se1": {"Vzz_1e21_V_per_m2": 26.5, "asymmetry": 0.09}, "Se2": {"Vzz_1e21_V_per_m2": -26.0, "asymmetry": 0.42}, "Se3": {"Vzz_1e21_V_per_m2": 4.69, "asymmetry": 0.28}}}, "ground_state": {"method": "r²SCAN+rVV10", "program": "dft", "energy_above_hull_meV_per_atom": 30, "magnetic_order": "none"}, "notes_on_the_results": {"notes": ["By Löwdin's projections, Sb's p orbital along the axis of Vzz holds 0.86 electrons, and the two across it 0.78 each on average. These counts move charge from anions to cations, so they compare only between sites with like neighbours, and to about 0.03 electron. In our tests an imbalance of under 0.2 electron followed the gradient poorly."]}, "run_times": {"this_property": ["r²SCAN+rVV10 single point with electric field gradients (10 atoms, 140 k-points): 9 s on 16 vCPUs (AMD EPYC).", "r²SCAN+rVV10 single point (10 atoms, 140 k-points): 13 s on 16 vCPUs (AMD EPYC).", "Together these used 5.9 vCPU-minutes."]}}